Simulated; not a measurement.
{"formula": "C9H4ClNO4", "space_group": "P2_1/c", "property": "relaxed structure and formation energy", "method": {"name": "r²SCAN+rVV10", "program": "dft", "known_error": "On molecular and organic crystals with hydrogen in our tests, none with a Hubbard U, it put 14 formation energies 0.1 eV per atom below their measured enthalpies, and made volumes 5% too small, on average. Its competing phases and elements may have used any of our builds. Put on one zero, their energies agreed within 0.13 meV per atom in nine of ten, but about one magnetic run in fifty ended in another state."}, "notes": ["The hull is built from a list of measured and predicted phases of these elements, in the same method. Most of those were relaxed by a learned potential and then loosely by DFT, which in a few left the potential's cell as it was.", "The formation energy leaves out zero-point energy, which matters with so much hydrogen.", "The cohesive energy is relative to free atoms, and not to free molecules.", "An organic compound can lie far above the hull and still keep, since its bonds change only over high barriers.", "The groups are judged by their atoms' distances, and leave out bonds to metals.", "A label such as C1 counts that element's sites, in the structure's order.", "The formation energy is relative to graphite, H₂ molecules, O₂ molecules, N₂ molecules and Cl₂ molecules.", "Our list of phases has no other structure of this formula, so none was compared.", "In a crystal of molecules, the gap in r²SCAN+rVV10 was typically 35 to 45% narrower than by G₀W₀ in our tests."], "values": {"formation_energy_eV_per_atom": -0.193, "energy_above_hull_meV_per_atom": 467, "cohesive_energy_eV_per_atom": 5.26, "band_gap_eV": 2.22, "gap_is_direct": true, "least_direct_gap_eV": 2.22, "density_g_per_cm3": 1.77, "volume_Å3_per_atom": 11.15, "magnetic_order": "none", "covalent_groups_of_non_metals_per_formula_unit": {"C9H4ClNO4": 1}, "dimensions_of_bonding": 0, "is_polar": false, "nearest_neighbours_Å": {"C–H": 1.08, "C–O": 1.21, "O–N": 1.22, "C–C": 1.36, "C–Cl": 1.71}, "neighbours": {"C1, C3, C4 and C5": "1 H at 1.08 Å and 2 C at 1.38 to 1.40 Å (C–C–C 118 to 121°)", "C2": "1 O at 1.36 Å and 2 C at 1.39 and 1.40 Å", "C6": "3 C (2 at 1.40 and 1 at 1.43 Å)", "C7": "2 O at 1.21 and 1.37 Å and 1 C at 1.44 Å", "C8": "2 C at 1.36 and 1.43 Å (119° apart) and 1 Cl at 1.71 Å", "C9": "2 C at 1.36 and 1.44 Å and 1 N at 1.46 Å", "H1, H2, H3 and H4": "1 C at 1.08 Å", "O1": "2 C at 1.36 and 1.37 Å (123° apart)", "O2": "1 C at 1.21 Å", "O3 and O4": "1 N at 1.22 Å", "N": "2 O at 1.22 Å (125° apart) and 1 C at 1.46 Å", "Cl": "1 C at 1.71 Å"}, "lowest_mixture_of_other_formulas": [{"formula": "C", "share_of_atoms": 0.368}, {"formula": "CO2", "space_group": "Pa-3", "share_of_atoms": 0.316, "formation_energy_eV_per_atom": -1.384, "structure_is_from": "the Materials Project"}, {"formula": "NH4Cl", "space_group": "P-43m", "share_of_atoms": 0.316, "formation_energy_eV_per_atom": -0.706, "structure_is_from": "the Materials Project"}], "energy_above_that_mixture_meV_per_atom": 467}, "structure": {"cell": {"a": 8.423, "b": 13.255, "c": 8.255, "beta": 113.17}, "sites": [["C", "4e", 0.009, 0.0627, 0.2124], ["C", "4e", 0.0637, 0.6176, 0.8942], ["C", "4e", 0.0842, 0.1066, 0.7583], ["C", "4e", 0.1096, 0.0165, 0.8494], ["C", "4e", 0.1534, 0.052, 0.3664], ["C", "4e", 0.1843, 0.5393, 0.9599], ["C", "4e", 0.2324, 0.7334, 0.1201], ["C", "4e", 0.3348, 0.5597, 0.1149], ["C", "4e", 0.3567, 0.6531, 0.1893], ["H", "4e", 0.0117, 0.6317, 0.3628], ["H", "4e", 0.174, 0.169, 0.8048], ["H", "4e", 0.2215, 0.0073, 0.9717], ["H", "4e", 0.2461, 0.1128, 0.4144], ["O", "4e", 0.0875, 0.7091, 0.9755], ["O", "4e", 0.2464, 0.6814, 0.6762], ["O", "4e", 0.3495, 0.1723, 0.1646], ["O", "4e", 0.486, 0.7093, 0.4737], ["N", "4e", 0.4903, 0.1798, 0.1555], ["Cl", "4e", 0.4817, 0.0342, 0.7053]], "relaxed_in": "r²SCAN+rVV10", "before_relaxation": {"source": "a measured one from the Crystallography Open Database", "space_group": "P2_1/c", "cell": {"a": 8.511, "b": 13.526, "c": 8.661, "beta": 114.12}, "sites": [["C", "4e", 0.012, 0.0651, 0.225], ["C", "4e", 0.0705, 0.6135, 0.8882], ["C", "4e", 0.0756, 0.1022, 0.76], ["C", "4e", 0.1028, 0.0125, 0.8407], ["C", "4e", 0.1554, 0.0538, 0.3737], ["C", "4e", 0.1877, 0.5372, 0.9585], ["C", "4e", 0.2346, 0.729, 0.1051], ["C", "4e", 0.3365, 0.5586, 0.1111], ["C", "4e", 0.3588, 0.6499, 0.1775], ["H", "4e", 0.0099, 0.6265, 0.3326], ["H", "4e", 0.1553, 0.1548, 0.8043], ["H", "4e", 0.2015, 0.0034, 0.9439], ["H", "4e", 0.2325, 0.1073, 0.4184], ["O", "4e", 0.0943, 0.7054, 0.9628], ["O", "4e", 0.2479, 0.6891, 0.6613], ["O", "4e", 0.3594, 0.1952, 0.1784], ["O", "4e", 0.4867, 0.6807, 0.4598], ["N", "4e", 0.4934, 0.1765, 0.1683], ["Cl", "4e", 0.4832, 0.0327, 0.7059]]}}, "measured": ["Measured at 297 K: a = 8.511 Å, b = 13.526 Å, c = 8.661 Å and β = 114.12° (Fujii et al., Acta Crystallographica E, 2005; COD 2205780). The relaxed volume is 6.9% smaller. In the measured cell, the relaxed fractional coordinates put the farthest atom 0.41 Å from its measured place. One N atom's 2 nearest O in the measured crystal lie at a mean of 1.20 Å, and in the relaxed one the same atoms lie at a mean of 1.22 Å. Either the calculation or the measurement may be at fault, since published coordinates are often much less sure than the cell."], "notes_on_the_results": {"notes": ["DFT reaches this structure both by itself and after a learned potential has taken the relaxation's first steps. No distortion of lower symmetry was looked for, except any that an order of spins or orbitals brings, so the crystal may be unstable against one.", "Its volume ends 7% smaller than in the measured structure from which it began. The calculation leaves out thermal and zero-point expansion.", "The strongest bonds, judged by their lengths, form separate C₉H₄O₄NCl groups, and the shortest contact between those is H–O at 2.29 Å. Between atoms other than H it is O–Cl at 2.87 Å.", "No moments survive from a start with parallel spins.", "The band gap is direct, at the zone-boundary point k = (0.5, 0, 0). The valence bands are as high at Γ, to within 0.01 eV. Here k is in the reciprocal axes of the conventional cell."]}, "run_times": {"relaxation_and_ground_state": ["The learned potential PET-MAD, first guess at the structure, which DFT may not use (76 atoms): 35 s on 4 vCPUs (Intel Xeon).", "r²SCAN+rVV10 single point, 2 runs (76 atoms, 12 k-points, spin-polarised): 17 to 29 s each on 16 vCPUs (Intel Xeon).", "r²SCAN+rVV10 relaxation, 4 runs (76 atoms): from 16 s (8 k-points, 5 steps) to 69 s (12 k-points, 15 steps) on 16 vCPUs (Intel Xeon), summing to 2.7 min.", "r²SCAN+rVV10 single point with band energies, 3 runs (76 atoms, 12 k-points): from 21 s (bands at 25 k-points) to 30 s (bands at 36 k-points) on 16 vCPUs (Intel Xeon), summing to 81 s.", "Together these used 79 vCPU-minutes."]}}